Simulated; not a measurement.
{"formula": "BaPt4Al6", "space_group": "P-6m2", "property": "optical response and colour of a metal", "method": {"name": "r²SCAN", "program": "dft", "known_error": "In our tests on 21 metals, its reflectance near 633 nm missed the measured one by 4 percentage points in the median, but by 19 to 28 in copper, TiN and AuAl₂, and in an earlier test by 38 in VN."}, "notes": ["The spectrum is that of independent particles, without local fields or spin–orbit coupling. The free electrons' damping isn't calculated, but taken as 0.1 eV. The transitions between bands are smeared by 0.1 eV, and their lifetimes, which would smooth peaks and dips, are left out.", "A reflectance is a flat surface's at normal incidence, and the colour is that of its mirror reflection in daylight. They and ε are means over polarisations. The film is free-standing and has that mean ε, and the sunlight is AM1.5G. The sphere is far smaller than the wavelength, and a value for a range is a mean over photon energy.", "The lowest plasmon is taken as the first energy at which ε₁ rises through zero with an ε₂ under 2, or under 5 if that zero is sharp. The strongest peak of energy loss can lie far higher. Over 8 eV ε₁ often grazes zero, so the plasmon can be many eV wide, and another zero could have counted. Its energy hasn't been tested against measurement."], "values": {"unscreened_plasma_energy_of_free_electrons_eV": 4.55, "least_unscreened_plasma_energy_over_polarisations_eV": 3.11, "polarisation_of_plasmon_and_onset": "along c", "lowest_plasmon_eV": 14.68, "interband_onset_eV": null, "reflectance_percent": {"450 nm": 49, "550 nm": 54, "633 nm": 63, "650 nm": 64}, "permittivity_at_633_nm": {"ε1": -6.5, "ε2": 14}, "interband_ε2": {"0.5 eV": 94, "0.75 eV": 73, "1 eV": 47, "1.25 eV": 24, "1.5 eV": 20, "2 eV": 13, "3 eV": 9.4, "5 eV": 7.6}, "plasmonic_quality_−ε1/ε2_at_633_nm": 0.47, "colour_CIELAB": {"L*": 80, "a*": 1, "b*": 6, "C*": 6}, "sunlight_absorbed_by_an_opaque_piece_percent": 35, "daylight_through_a_10_nm_film_percent": 32, "width_of_hyperbolic_range_eV": 0.0, "absorption_of_a_small_sphere_in_water_um2_per_um3": {"400 to 700 nm": 23, "700 to 1350 nm": 4.5}, "mean_interband_ε2_from_800_to_2500_nm": 50}, "structure": {"cell": {"a": 7.352, "c": 4.124}, "sites": [["Ba", "1a", 0, 0, 0], ["Pt", "1c", "1/3", "2/3", 0], ["Pt", "3k", 0.7948, 0.2052, 0.5], ["Al", "3j", 0.5336, 0.4664, 0], ["Al", "3k", 0.2042, 0.7958, 0.5]], "relaxed_in": "r²SCAN", "starting_structure": "a guess, made by putting other elements into a known structure and scaling its cell"}, "ground_state": {"method": "r²SCAN", "program": "dft", "energy_above_hull_meV_per_atom": 47, "magnetic_order": "none"}, "notes_on_the_results": {"notes": ["The free electrons' plasma energy is 4.55 eV (3.1 across c and 6.5 along c). The plasmon is given for light polarised along c, where the crystal conducts best. That polarisation's ε₁ first rises through zero at 3.24 eV, but with an ε₂ of 5.2 that is too damped to count as a plasmon. The lowest zero that is sharp, or has little loss, is the plasmon at 14.68 eV.", "Up to 8 eV, the mean ε₂ of the transitions between bands has local peaks of 98 at 0.6 eV and 9.6 at 3.9 eV. For light polarised along c, the ε₂ of the transitions between bands is already over 1 at 0.3 eV, the lowest energy that is looked at, so no onset is given. A clear window, in which it stays under 1 just above the plasmon, is looked for only where the plasmon lies under 5 eV.", "At 633 nm, by axis, ε is −3.1 + 17i across c and −13 + 6.9i along c. Depending on the polarisation, it reflects 55% across c and 79% along c, a contrast of 24 points.", "Between 0.5 and 5 eV, a small sphere of it in water absorbs with its most prominent peak at 3.20 eV, where its cross-section for each volume is 42 μm² per μm³ and ε is −0.45 + 5.4i for the polarisation that absorbs most. By 5 eV that cross-section has risen further, to 62. The sphere's plasmon needs ε₁ near −3.5 and a small ε₂.", "From 3.90 eV to 4.58 eV, ε₁ is negative for one polarisation and positive for another, and that is the widest of several such stretches. But to count as hyperbolic it has to be larger in size than ε₂ in both, and no such range is 0.05 eV wide. Within that stretch it comes nearest at 4.40 eV, where ε is −1.0 + 9.2i across c and 1.2 + 10i along c."]}, "run_times": {"this_property": ["r²SCAN single point with independent-particle optics (11 atoms, 396 k-points, 136 bands, k·p interpolation between the k-points): 93 s on 4 vCPUs (AMD EPYC)."]}}